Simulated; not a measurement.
{"formula": "Zn2PN3", "space_group": "Cmc2_1", "property": "relaxed structure and ground state", "method": {"name": "AM05", "program": "VASP 6.6.1", "in_general": "The crystal is relaxed with density functional theory in VASP, a plane-wave PAW code, using AM05, a GGA functional, with spin. DFT starts from a learned potential's guess (PET-MAD or PET-OMat) where that lies near the starting structure, and from the starting structure too where the guess goes far. A few collinear magnetic orders are tried wherever a moment survives, and the relaxation keeps the starting symmetry unless such an order lowers it. All this is at 0 K, for perfectly ordered crystals, without zero-point energy, spin–orbit coupling, a Hubbard U or long-range dispersion forces. VASP gives the energies, forces and stresses, and our own optimiser moves the atoms and the cell, with the stress corrected for the finite cutoff.", "caveats": ["H₂ and N₂ may have been run in smaller boxes in this functional, which moves their energies by about 4 and 3 meV per atom."]}, "structure": {"cell": {"a": 9.299, "b": 5.433, "c": 4.938}, "sites": [["Zn", "8b", 0.1646, 0.1594, 0], ["P", "4a", 0, 0.3398, 0.4858], ["N", "4a", 0, 0.3798, 0.8326], ["N", "8b", 0.1454, 0.195, 0.4021]], "relaxed_in": "AM05", "starting_structure": "a calculated one from the Materials Project", "before_relaxation": {"space_group": "Cmc2_1", "cell": {"a": 9.332, "b": 5.45, "c": 4.93}, "sites": [["Zn", "8b", 0.1648, 0.1592, 0], ["P", "4a", 0, 0.3404, 0.4871], ["N", "4a", 0, 0.3821, 0.8326], ["N", "8b", 0.1441, 0.1962, 0.4048]]}}, "values": {"volume_Å3_per_atom": 10.39, "density_g_per_cm3": 5.43, "formation_energy_eV_per_atom": -0.428, "band_gap_eV": 2.76, "least_direct_gap_eV": 3.44, "magnetic_order": "none"}, "notes_on_the_results": {"notes": ["Relaxed Zn₂PN₃: space group Cmc2_1, 12 atoms in the primitive cell, 10.39 Å³ per atom, 5.43 g/cm³", "Neighbours: Zn has 4 N (1 at 1.99, 2 at 2.00 and 1 at 2.11 Å) [ZnN₄ tetrahedron, angles 106 to 114°]. P has 4 N (2 at 1.62, 1 at 1.70 and 1 at 1.73 Å). N1 has 2 P at 1.70 and 1.73 Å (124° apart) and 2 Zn at 2.11 Å. N2 has 1 P at 1.62 Å and 3 Zn (1 at 1.99 and 2 at 2.00 Å). The shortest Zn–Zn distance is 3.02 Å.", "Formation energy: −0.428 eV per atom, from hcp Zn (space group P6_3/mmc), black P (space group Cmce; measured enthalpies usually start from red P or else from white P, which lies higher) and N₂ molecules.", "Magnetism: no moments survive from a start with parallel spins.", "Band gap (AM05): 2.76 eV, indirect, from a point near k = (0, 0.67, 0) to Γ. The least direct gap is 3.44 eV, at Γ. Here k is in the reciprocal axes of the conventional cell."]}, "run_times": {"this_calculation": ["VASP, AM05 single point, 2 runs (12 atoms): 45 s (48 k-points, spin-polarised, light settings) and 56 s (144 k-points) on 16 vCPUs.", "The learned potential PET-OMat, finite-difference Hessian to precondition DFT's relaxation (12 atoms): 9 s on 4 vCPUs (Intel Xeon).", "VASP, AM05 relaxation (12 atoms, 48 k-points, 3 steps): 56 s on 16 vCPUs (AMD EPYC).", "VASP, AM05 single point with band energies (12 atoms, 72 k-points, bands at 129 k-points): 81 s on 16 vCPUs (Intel Xeon).", "Together these used 64 vCPU-minutes."]}}